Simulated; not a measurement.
{"formula": "Cs2RbTiBr6", "space_group": "Pmmn", "property": "orbital make-up of the electronic states", "method": {"name": "r²SCAN+U+rVV10 (U = 1.4 eV on Ti), with Löwdin's projections of the states", "program": "our DFT code", "known_error": "In our tests on eleven compounds of Cr to Ni, VASP's U, which acts on other orbitals than our DFT code's, gave the d states 1 to 9 points more of the valence edge, in one made the lowest empty state another band's, and moved the d states' centre up by up to 0.4 eV and the anion's p down by up to 0.6 in the five where those were compared, while another choice of orbitals often changes a share by 10 to 60% of itself."}, "notes": ["Our DFT code projects the states on free atoms' orbitals, made orthogonal by Löwdin's method, and our own script averages over energy, so counts and shares are approximate.", "A shell's centre is the mean energy of the middle 80% of its filled states, over all its element's atoms, and its marks are the means around their 10% and 90% points. Its count includes its share of the bonds, so a formally empty shell has one too.", "Energies are from the valence-band top, and states are counted down to −17 eV. A shell may have gaps between its marks, so its centre is a mean and needn't be a level. Weight in a distant band can pull a mark far out, and the centre too.", "The U lowers the filled states of the shell that it acts on and raises the empty ones, so these figures depend on its size.", "The shares of the highest filled and the lowest empty state are means over any states that are degenerate with them. Those within 0.3 eV can differ, since a flatter band nearby can outweigh that state.", "The rest of the states lies in shells that aren't named, such as most elements' outer s, or in no orbital, as between the atoms. Most metals' empty p shells aren't projected on, so their neighbours' counts and shares take in part of that weight.", "The empty d shell of Cs isn't projected on, so the other atoms' shares take in part of that weight.", "These states are calculated without spin–orbit coupling, which would split Br 4p, Cs 5p and Rb 4p.", "The remaining notes are on the crystal's structure and ground state.", "In our tests on five chlorides and bromides, the gap in r²SCAN with a U was up to 1.5 eV too narrow.", "r²SCAN+U+rVV10 can choose the wrong magnetic order, or give one to a crystal that really has none.", "A U can give moments to a compound with one d electron that really has none, as it does the metal SrVO₃, and VO₂, whose ions really pair."], "caution": "The crystal's structure or ground state is in some doubt; see the notes after the results.", "structure": {"origin_choice": 2, "cell": {"a": 7.764, "b": 11.507, "c": 8.637}, "sites": [["Cs", "4e", 0.25, 0.0175, 0.2113], ["Rb", "2a", 0.25, 0.25, 0.7109], ["Ti", "2b", 0.25, 0.75, 0.7841], ["Br", "4e", 0.25, 0.5236, 0.7859], ["Br", "4f", 0.5148, 0.25, 0.4259], ["Br", "4f", 0.5181, 0.25, 0.9996]], "relaxed_in": "r²SCAN+U+rVV10 (U = 1.4 eV on Ti)", "starting_structure": "a calculated one from the Alexandria database"}, "values": {"filled_shells": {"Cs 5p": {"electrons_per_atom": 6.0, "centre_eV": -7.85, "lower_mark_eV": -7.9, "upper_mark_eV": -7.8}, "Rb 4p": {"electrons_per_atom": 6.0, "centre_eV": -10.29, "lower_mark_eV": -10.3, "upper_mark_eV": -10.3}, "Ti 3d": {"electrons_per_atom": 2.4, "centre_eV": -2.19, "lower_mark_eV": null, "upper_mark_eV": -0.1}, "Br 4p": {"electrons_per_atom": 5.6, "centre_eV": -2.28, "lower_mark_eV": -3.4, "upper_mark_eV": -1.3}}, "shares_within_0.3_eV_of_the_valence_band_top_percent": {"Ti 3d": 73, "Br 4p": 25, "the rest": 2}, "shares_within_0.3_eV_of_the_conduction_band_bottom_percent": {"Ti 3d": 87, "Br 4p": 11, "the rest": 3}, "shares_of_the_highest_filled_state_percent": {"Ti 3d": 71, "Br 4p": 28, "the rest": 1}, "shares_of_the_lowest_empty_state_percent": {"Ti 3d": 86, "Br 4p": 8, "the rest": 6}, "other_spins_edge_below_the_valence_band_top_eV": 1.1, "other_spins_edge_above_the_conduction_band_bottom_eV": 0.66, "top_and_bottom_have_opposite_spins": false}, "ground_state": {"method": "r²SCAN+U+rVV10", "program": "our DFT code", "energy_above_hull_meV_per_atom": 37, "magnetic_order": "ferromagnetic", "kind_of_order_is_decided_in_this_method": false}, "notes_on_the_results": {"notes": ["Part of Ti 3d lies far down, among the s bands, which pull its lower mark down to −5.4 eV, so that isn't given as a value.", "The highest energy at which Cs 5p holds most of the states is −7.76 eV, and the next band begins 3.40 eV above that. The highest energy at which Rb 4p holds most of the states is −10.26 eV, and the next band begins 2.30 eV above that.", "The remaining notes are on the crystal's structure and ground state.", "The magnetic order is undecided, since the lowest states are too close to rank with confidence. The spins lie 7.8 Å or more apart and hardly couple, so they would be paramagnetic at all but the lowest temperatures.", "The gap depends on the order: in r²SCAN+U+rVV10 and on the same k-points, another state, with opposed spins and no net moment, has a gap that is 0.11 eV wider.", "The electrons with a U may settle in several states, and this is the lowest that a search found in this cell."]}, "run_times": {"this_property": ["Our DFT code, r²SCAN+U+rVV10 single point with density of states (20 atoms, 36 k-points, 245-point k-mesh for the density of states, spin-polarised): 3.4 min on 16 vCPUs (Intel Xeon)."]}}